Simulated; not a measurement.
{"material": "amorphous Al₄₁Ca₂₇Ge₂₁Si₁₁ oxide", "family": "silicate glasses and oxynitrides", "design": {"base": "Al", "second": "Ca", "second_percent": 27, "third": "Si", "third_percent": 11, "fourth": "Ge", "fourth_percent": 21, "nitrogen": 0}, "nominal_atomic_percent": {"Al": 16.24, "Ca": 10.69, "Ge": 8.32, "O": 60.4, "Si": 4.36}, "method": "One cell of this glass, which learned potentials quenched from the melt and DFT then relaxed. One cell's values scatter about the glass's. Springs kept the hot anions from pairing. So fast a quench leaves more disorder than a real glass has, and the composition may really crystallise or unmix. VASP then calculated the cells in r²SCAN+rVV10 at one k-point, without spin. A cell counts as relaxed if no force is over 0.15 eV/Å. A learned potential proposes how the ions follow a strain or a field, and directions in which it slides are pinned. That can leave one cell's modulus a fifth too high. The moduli are Voigt's averages, an upper bound. Neighbours are counted within 1.32 times the cation's usual distance to its three nearest anions, and their means are over the cations. The mean bond length averages each kind of bond's median. The formation energy is from the elements' crystals and molecules, whose runs had their own cutoff and k-meshes, with no correction. The electrons' responses are plain r²SCAN's. The spectrum is of independent electrons on a finer mesh, with the empty bands raised by HSE06's shift. Tauc's line is fitted where α is 30,000 to 200,000 per cm, and no gap is given where it ends well below the cells' lowest transitions. The index is at 633 nm, from ε∞ in a finite field, with that spectrum's dispersion.", "check_against_measurements": {"summary": "Against measurements on dense films and bulk glasses of oxides and oxynitrides, this method's mean error, and its root-mean-square error in a change, were: density 1% low and 5% (45 cases); Young's modulus 18% low and 21% (29 cases); index 1% high and 3% (34 cases); dielectric constant κ 3% low and 37% (76 cases); Tauc gap 13% low and 23% (31 cases, and 1 with no value). Over amorphous materials of all sorts, they were 1% high and 2% for 50 bond lengths, and 1% high and 13% for 53 coordination numbers. No formation energy or thermal conductivity was compared.", "properties": {"density": {"bar": "met", "least_change_taken_as_resolved": "12%"}, "Young's modulus": {"bar": "missed, with an error in a change of 21% (23% among films), against a bar of 11% and 64% for predicting no change", "least_change_taken_as_resolved": "26%"}, "refractive index": {"bar": "missed, with an error in a change of 4.1% among films, against a bar of 3.5% and 19% for predicting no change", "least_change_taken_as_resolved": "7%"}, "dielectric constant κ": {"bar": "missed, with an error in a change of 37% (45% among films), against a bar of 15% and 90% for predicting no change", "least_change_taken_as_resolved": "45%"}, "Tauc gap": {"bar": "missed, with an error in a change of 23%, against a bar of 9% and 39% for predicting no change", "least_change_taken_as_resolved": "26%"}, "mean bond length": {"bar": "missed, with an error in a change of 2.7% among films, against a bar of 2% and 22% for predicting no change", "least_change_taken_as_resolved": "4%"}, "mean coordination number": {"bar": "missed, with an error in a change of 13% (15% among films), against a bar of 10% and 69% for predicting no change", "least_change_taken_as_resolved": "17%"}}}, "atoms_in_the_cell": {"Al": 16, "Ca": 11, "Ge": 8, "O": 59, "Si": 4}, "density_g_per_cm3": 3.232, "youngs_modulus_gpa": 93.621, "mean_coordination": 4.846, "mean_bond_length_angstrom": 2.024, "formation_energy_ev_per_atom": -2.916, "static_dielectric_constant": 9.185, "refractive_index": 1.673, "tauc_gap_ev": 5.367, "bulk_modulus_gpa": 62.31, "shear_modulus_gpa": 37.461, "electronic_dielectric_constant": 2.751, "hse06_gap_between_levels_at_gamma_ev": 4.907, "failures": [], "structure_from_the_learned_potential": {"cubic_cell_side_angstrom": 10.902, "positions_angstrom": {"Al": [[0.076, 1.426, 5.37], [4.252, 9.967, 7.501], [6.314, 0.971, 3.336], [10.494, 9.9, 10.766], [8.715, 2.122, 4.097], [4.077, 3.055, 2.608], [0.566, 4.683, 10.053], [5.866, 1.904, 8.06], [8.352, 4.207, 10.463], [9.054, 8.77, 8.214], [9.351, 7.641, 3.742], [0.954, 3.031, 3.517], [1.754, 4.424, 6.08], [3.873, 9.256, 10.626], [8.781, 10.293, 2.457], [4.857, 7.074, 6.518]], "Ca": [[2.383, 1.322, 0.627], [3.177, 1.595, 6.163], [7.241, 0.558, 10.548], [6.932, 9.125, 5.265], [1.198, 8.614, 1.957], [1.919, 7.865, 8.961], [4.059, 9.239, 3.167], [9.442, 7.093, 10.623], [3.074, 5.734, 0.778], [6.657, 5.793, 2.097], [5.693, 7.109, 9.408]], "Ge": [[8.823, 0.704, 7.306], [10.464, 1.884, 9.759], [0.285, 7.176, 6.508], [8.025, 5.138, 4.935], [3.601, 6.101, 3.781], [10.416, 5.37, 1.986], [3.327, 4.971, 8.424], [5.739, 3.229, 5.265]], "O": [[8.912, 2.419, 10.423], [9.077, 9.713, 9.702], [10.241, 10.063, 1.586], [2.335, 2.54, 2.603], [10.55, 1.809, 3.685], [5.771, 10.405, 4.012], [1.181, 2.861, 5.384], [8.726, 9.24, 3.828], [4.586, 7.196, 4.791], [5.306, 1.828, 2.244], [3.702, 7.51, 10.507], [1.837, 9.486, 3.922], [0.975, 0.098, 5.937], [6.905, 2.032, 4.7], [3.933, 3.352, 0.667], [7.939, 6.604, 3.973], [0.778, 5.576, 6.914], [10.26, 1.367, 8.072], [7.246, 7.323, 0.285], [5.568, 2.183, 9.776], [10.164, 7.117, 2.268], [0.769, 5.39, 0.759], [9.241, 1.42, 5.742], [2.8, 7.099, 2.617], [8.825, 3.863, 4.124], [0.314, 4.604, 3.281], [10.304, 7.259, 5.083], [10.565, 7.908, 7.98], [4.411, 4.918, 2.682], [9.833, 5.023, 9.71], [7.432, 4.882, 9.035], [2.645, 5.165, 4.842], [3.081, 10.068, 1.051], [8.602, 9.905, 6.94], [0.897, 2.974, 9.993], [3.63, 6.5, 7.639], [3.353, 9.692, 8.977], [4.671, 4.75, 9.559], [8.097, 0.98, 2.86], [5.686, 3.24, 6.983], [8.864, 4.968, 1.237], [7.458, 1.187, 8.222], [8.041, 7.343, 8.398], [1.644, 8.329, 6.389], [5.673, 9.392, 10.614], [5.678, 8.014, 2.14], [4.241, 2.776, 4.519], [3.339, 10.169, 5.984], [6.305, 4.773, 4.686], [6.205, 6.153, 7.117], [5.363, 8.663, 7.104], [0.486, 8.419, 10.642], [8.608, 5.323, 6.574], [2.822, 3.71, 7.34], [4.787, 0.712, 7.498], [2.015, 5.47, 9.467], [7.518, 9.866, 1.306], [6.592, 4.088, 0.4], [0.397, 0.524, 10.467]], "Si": [[6.524, 8.634, 0.937], [5.234, 3.541, 10.606], [1.87, 9.691, 5.486], [7.646, 5.853, 7.785]]}}, "structure_relaxed_by_dft": {"cubic_cell_side_angstrom": 10.885, "positions_angstrom": {"Al": [[0.06, 1.415, 5.366], [4.251, 9.965, 7.489], [6.306, 0.967, 3.333], [10.487, 9.886, 10.743], [8.694, 2.138, 4.082], [4.067, 3.043, 2.596], [0.565, 4.685, 10.024], [5.857, 1.919, 8.053], [8.333, 4.197, 10.459], [9.031, 8.751, 8.199], [9.346, 7.644, 3.736], [0.951, 3.006, 3.503], [1.748, 4.403, 6.071], [3.868, 9.246, 10.609], [8.779, 10.294, 2.457], [4.857, 7.069, 6.507]], "Ca": [[2.407, 1.317, 0.603], [3.166, 1.597, 6.164], [7.213, 0.562, 10.546], [6.914, 9.034, 5.22], [1.209, 8.607, 1.947], [1.92, 7.857, 8.944], [4.055, 9.241, 3.164], [9.433, 7.083, 10.608], [3.066, 5.728, 0.775], [6.646, 5.779, 2.106], [5.683, 7.124, 9.376]], "Ge": [[8.792, 0.693, 7.286], [10.448, 1.882, 9.735], [0.287, 7.148, 6.497], [8.01, 5.146, 4.93], [3.602, 6.097, 3.778], [10.404, 5.355, 1.986], [3.33, 4.965, 8.413], [5.72, 3.24, 5.253]], "O": [[8.896, 2.409, 10.418], [9.066, 9.699, 9.684], [10.228, 10.041, 1.578], [2.33, 2.514, 2.59], [10.523, 1.805, 3.678], [5.778, 10.383, 4.021], [1.177, 2.844, 5.373], [8.733, 9.246, 3.832], [4.59, 7.201, 4.782], [5.291, 1.808, 2.232], [3.704, 7.502, 10.49], [1.839, 9.481, 3.911], [0.934, 0.07, 5.936], [6.89, 2.046, 4.684], [3.915, 3.349, 0.667], [7.915, 6.632, 3.99], [0.773, 5.547, 6.917], [10.239, 1.359, 8.047], [7.235, 7.306, 0.283], [5.553, 2.18, 9.769], [10.145, 7.107, 2.263], [0.766, 5.388, 0.749], [9.206, 1.427, 5.726], [2.794, 7.092, 2.611], [8.808, 3.881, 4.092], [0.338, 4.591, 3.277], [10.289, 7.213, 5.069], [10.547, 7.898, 7.961], [4.4, 4.903, 2.678], [9.809, 5.013, 9.695], [7.409, 4.843, 9.024], [2.654, 5.172, 4.861], [3.078, 10.051, 1.054], [8.57, 9.872, 6.92], [0.903, 2.977, 9.951], [3.642, 6.498, 7.635], [3.347, 9.687, 8.964], [4.672, 4.747, 9.553], [8.082, 0.993, 2.845], [5.685, 3.258, 6.977], [8.847, 4.956, 1.243], [7.433, 1.175, 8.219], [8.036, 7.314, 8.399], [1.653, 8.294, 6.369], [5.667, 9.384, 10.605], [5.672, 7.999, 2.15], [4.22, 2.773, 4.508], [3.326, 10.163, 5.983], [6.285, 4.786, 4.662], [6.215, 6.154, 7.084], [5.358, 8.655, 7.107], [0.497, 8.403, 10.62], [8.606, 5.293, 6.572], [2.82, 3.697, 7.331], [4.77, 0.732, 7.494], [2.017, 5.47, 9.453], [7.511, 9.851, 1.316], [6.582, 4.081, 0.421], [0.406, 0.525, 10.448]], "Si": [[6.52, 8.62, 0.942], [5.225, 3.54, 10.6], [1.861, 9.671, 5.482], [7.638, 5.823, 7.784]]}}, "run_times": ["melt and quench on the learned potential PET-MAD-S 1.6 (with VASP's single points, to correct its pressure), 6 runs (96 to 101 atoms): 6,044 to 7,445 s each on 4 vCPUs (AMD EPYC).", "r²SCAN+rVV10 relaxation in VASP, 6 runs (96 to 101 atoms): 438 to 853 s each on 16 vCPUs (AMD EPYC, Intel Xeon).", "r²SCAN response to a field in VASP, 4 runs (96 to 101 atoms): 1,383 to 2,204 s each on 16 vCPUs (AMD EPYC, Intel Xeon).", "r²SCAN+rVV10 force constants in VASP, 4 runs (96 to 101 atoms): 1,216 to 1,330 s each on 16 vCPUs (AMD EPYC, Intel Xeon).", "r²SCAN+rVV10 elastic constants in VASP, 6 runs (96 to 101 atoms): 1,458 to 2,169 s each on 16 vCPUs (AMD EPYC, Intel Xeon).", "HSE06 levels in VASP, 4 runs (96 to 101 atoms): 179 to 281 s each on 16 vCPUs (AMD EPYC, Intel Xeon).", "r²SCAN optical spectrum in VASP, 4 runs (96 to 101 atoms): 698 to 1,177 s each on 16 vCPUs (AMD EPYC, Intel Xeon)."]}